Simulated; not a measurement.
{"formula": "FeGe2", "space_group": "I4/mcm", "property": "relaxed structure and ground state", "method": {"name": "vdW-DF-cx", "program": "VASP 6.6.1", "in_general": "The crystal is relaxed with density functional theory in VASP, a plane-wave PAW code, using vdW-DF-cx, a nonlocal van der Waals functional, with spin. DFT starts from a learned potential's guess (PET-MAD or PET-OMat) where that lies near the starting structure, and from the starting structure too where the guess goes far. A few collinear magnetic orders are tried wherever a moment survives, and the relaxation keeps the starting symmetry unless such an order lowers it. All this is at 0 K, for perfectly ordered crystals, without zero-point energy, spin–orbit coupling or a Hubbard U. VASP gives the energies, forces and stresses, and our own optimiser moves the atoms and the cell, with the stress corrected for the finite cutoff.", "caveats": ["This functional's exchange is a GGA's, which makes a magnetic insulator's gap far too narrow, or closes it. In our test rev-vdW-DF2 gave NiCl₂ 1.0 eV, where HSE06 gave 4.2."]}, "notes": ["This functional's exchange is a GGA's, which makes a magnetic insulator's gap far too narrow, or closes it. In our test rev-vdW-DF2 gave NiCl₂ 1.0 eV, where HSE06 gave 4.2."], "values": {"volume_Å3_per_atom": 13.88, "density_g_per_cm3": 8.02, "formation_energy_eV_per_atom": -0.138, "band_gap_eV": 0.0, "magnetic_order": "antiferromagnetic", "net_spin_moment_μB_per_formula_unit": 0.0, "largest_atomic_spin_moment_μB": 1.42}, "structure": {"cell": {"a": 5.835, "c": 4.89}, "sites": [["Fe", "4a", 0, 0, 0.25], ["Ge", "8h", 0.1561, 0.6561, 0]], "relaxed_in": "vdW-DF-cx", "starting_structure": "a calculated one from the Materials Project", "before_relaxation": {"space_group": "I4/mcm", "cell": {"a": 5.919, "c": 4.903}, "sites": [["Fe", "4a", 0, 0, 0.25], ["Ge", "8h", 0.1549, 0.6549, 0]]}}, "notes_on_the_results": {"notes": ["Relaxed FeGe₂: space group I4/mcm, 6 atoms in the primitive cell, 13.88 Å³ per atom, 8.02 g/cm³", "Neighbours: Fe has 2 Fe at 2.45 Å and 8 Ge at 2.52 Å. Ge has 4 Fe at 2.52 Å and 3 Ge (1 at 2.58 and 2 at 2.89 Å).", "Formation energy: −0.138 eV per atom, from ferromagnetic bcc Fe (space group Im-3m) and Ge (space group Fd-3m).", "Magnetism: antiferromagnetic, with no net moment. Spins are parallel out to 2.45 Å, and opposed in all of the Fe–Fe pairs at 4.13 Å and in all at 4.80 Å. The spins form alternating (100) layers, 2.9 Å apart. The moments within atomic spheres, whose radii are about 0.4 of each atom's shortest bond and so grow with it, are Fe ±1.42 μB.", "This is the lowest state found from 17 collinear starts. On the structure relaxed from parallel spins, rougher runs with fewer k-points give the states these energies in meV per Fe, by the share of Fe–Fe pairs that are opposed: this order (none at 2.45 Å, all at 4.11 Å and none at 5.82 Å), −27; none at 2.45 Å, half at 4.11 Å and all at 5.82 Å, −24; none at 2.45 Å, 3/4 at 4.11 Å and half at 5.82 Å, −18.5; none at 2.45 Å, half at 4.11 Å and half at 5.82 Å, −9.8; parallel, 0; all at 2.45 Å, all at 4.11 Å and none at 5.82 Å (0.8 μB on Fe), +129. With each relaxed and with the full k-points, this state lies 26 meV per Fe below parallel spins. The list leaves out further states, from +46 up.", "Band gap (vdW-DF-cx): none, as the valence and conduction bands overlap, by at least 0.53 eV. The density of states at the Fermi level, averaged over about 0.1 eV, is 0.29 per eV per atom."]}, "run_times": {"this_calculation": ["VASP, vdW-DF-cx single point, 21 runs: from 33 s (6 atoms, 7×7×7 k-mesh, light settings) to 6.8 min (12 atoms, 180 k-points, spin-polarised, light settings) on 16 vCPUs, summing to 57 min.", "VASP, vdW-DF-cx single point, 4 runs (24 atoms, spin-polarised, light settings): from 3.5 min (72 k-points) to 9.0 min (96 k-points) on 32 vCPUs, summing to 24 min.", "The learned potential PET-OMat, finite-difference Hessian to precondition DFT's relaxation, 5 runs: from 7 s (6 atoms) to 8 s (12 atoms) on 4 vCPUs (Intel Xeon), summing to 39 s.", "VASP, vdW-DF-cx relaxation, 5 runs (spin-polarised): from 4.9 min (6 atoms, 256 k-points, 4 steps) to 15 min (12 atoms, 288 k-points, 4 steps) on 16 vCPUs, summing to 38 min.", "VASP, vdW-DF-cx single point with band energies (12 atoms, 288 k-points, bands at 422 k-points, spin-polarised): 49 min on 16 vCPUs (Intel Xeon).", "Together these used 51 vCPU-hours."]}}